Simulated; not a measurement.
{"formula": "C10H26IKN2O6", "space_group": "P-1", "property": "orbital make-up of the electronic states", "method": {"name": "r²SCAN+rVV10, with Löwdin's projections of the states", "program": "our DFT code", "known_error": "In our tests on 61 crystals, our DFT code and VASP agreed within 0.05 eV on a centre and 1 point on a share nine times in ten, but another choice of orbitals often changes a share by 10 to 60% of itself, and typically moves a centre by 0.1 eV, or by 0.3 for an early metal's d and 0.7 for a metal's p."}, "notes": ["Our DFT code projects the states on free atoms' orbitals, made orthogonal by Löwdin's method, and our own script averages over energy, so counts and shares are approximate.", "A shell's centre is the mean energy of the middle 80% of its filled states, over all its element's atoms, and its marks are the means around their 10% and 90% points. Its count includes its share of the bonds, so a formally empty shell has one too.", "What a shell has below the lowest energy that is counted, as in the 2s bands of N, O and F, is left out, so its count can be short.", "Energies are from the valence-band top, and states are counted down to −12 eV, or −17 for K 3p. A shell may have gaps between its marks, so its centre is a mean and needn't be a level. Weight in a distant band can pull a mark far out, and the centre too.", "The shares of the highest filled and the lowest empty state are means over any states that are degenerate with them. Those within 0.3 eV can differ, since a flatter band nearby can outweigh that state.", "The rest of the states lies in shells that aren't named, such as most elements' outer s, or in no orbital, as between the atoms. Most metals' empty p shells aren't projected on, so their neighbours' counts and shares take in part of that weight.", "These states are calculated without spin–orbit coupling, which would split I 5p.", "The remaining notes are on the crystal's structure and ground state.", "The gap in r²SCAN+rVV10 is typically 20 to 30% too narrow, by our tests.", "With spin–orbit coupling a gap in r²SCAN+rVV10 is usually too narrow, so it needn't be nearer the real one than the gap without."], "caution": "The crystal's structure or ground state is in some doubt; see the notes after the results.", "values": {"filled_shells": {"K 3p": {"electrons_per_atom": 6.0, "centre_eV": -11.44, "lower_mark_eV": -11.5, "upper_mark_eV": -11.4}, "C 2p": {"electrons_per_atom": 2.8, "centre_eV": -5.52, "lower_mark_eV": -8.3, "upper_mark_eV": -3.7}, "O 2p": {"electrons_per_atom": 4.8, "centre_eV": -3.11, "lower_mark_eV": -7.1, "upper_mark_eV": -0.7}, "N 2p": {"electrons_per_atom": 2.4, "centre_eV": -6.4, "lower_mark_eV": -8.5, "upper_mark_eV": -4.2}, "H 1s": {"electrons_per_atom": 0.6, "centre_eV": -5.67, "lower_mark_eV": -9.2, "upper_mark_eV": -4.0}, "I 5p": {"electrons_per_atom": 5.7, "centre_eV": -0.09, "lower_mark_eV": -0.2, "upper_mark_eV": 0.0}}, "shares_within_0.3_eV_of_the_valence_band_top_percent": {"I 5p": 91, "C 2p": 4, "O 2p": 2, "H 1s": 1, "N 2p": 1, "the rest": 2}, "shares_within_0.3_eV_of_the_conduction_band_bottom_percent": {"C 2p": 43, "O 2p": 28, "H 1s": 13, "N 2p": 1, "the rest": 15}, "shares_of_the_highest_filled_state_percent": {"I 5p": 97, "C 2p": 1, "N 2p": 1, "the rest": 1}, "shares_of_the_lowest_empty_state_percent": {"C 2p": 44, "O 2p": 27, "H 1s": 13, "N 2p": 1, "the rest": 15}}, "structure": {"cell": {"a": 5.646, "b": 5.546, "c": 13.739, "alpha": 84.82, "beta": 82.92, "gamma": 75.9}, "sites": [["K", "1a", 0, 0, 0], ["C", "2i", 0.2778, 0.6183, 0.7755], ["C", "2i", 0.3339, 0.3225, 0.6487], ["C", "2i", 0.3391, 0.7208, 0.2436], ["C", "2i", 0.4133, 0.3746, 0.3638], ["C", "2i", 0.4142, 0.917, 0.1683], ["O", "2i", 0.2579, 0.5121, 0.042], ["O", "2i", 0.2319, 0.0926, 0.1511], ["O", "2i", 0.3697, 0.1072, 0.869], ["N", "2i", 0.4623, 0.4598, 0.7058], ["H", "2i", 0.1503, 0.7515, 0.7323], ["H", "2i", 0.1828, 0.4988, 0.8241], ["H", "2i", 0.3511, 0.4556, 0.9811], ["H", "2i", 0.1995, 0.4593, 0.6095], ["H", "2i", 0.2106, 0.8153, 0.302], ["H", "2i", 0.2446, 0.2034, 0.7002], ["H", "2i", 0.2797, 0.4903, 0.4148], ["H", "2i", 0.2473, 0.6108, 0.2057], ["H", "2i", 0.2525, 0.3542, 0.0809], ["H", "2i", 0.3732, 0.7163, 0.8171], ["H", "2i", 0.3207, 0.2758, 0.3213], ["H", "2i", 0.4703, 0.2125, 0.5968], ["H", "2i", 0.4475, 0.7558, 0.5969], ["I", "1b", 0, 0, 0.5]], "relaxed_in": "r²SCAN+rVV10", "starting_structure": "a measured one from the Crystallography Open Database"}, "ground_state": {"method": "r²SCAN+rVV10", "program": "our DFT code", "energy_above_hull_meV_per_atom": 115, "magnetic_order": "none"}, "notes_on_the_results": {"notes": ["The highest energy at which K 3p holds most of the states is −11.39 eV, and the next band begins 0.25 eV above that.", "The remaining notes are on the crystal's structure and ground state.", "The crystal's relaxation moved far from the starting structure.", "Its volume ends 6% smaller than in the measured structure from which it began. The calculation leaves out thermal and zero-point expansion."]}, "run_times": {"this_property": ["Our DFT code, r²SCAN+rVV10 single point with density of states (46 atoms, 75 k-points, 440-point k-mesh for the density of states): 71 s on 16 vCPUs (AMD EPYC)."]}}